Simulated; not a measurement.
{"formula": "Ba2Nb2O7", "space_group": "Cmc2_1", "property": "large polarons", "method": {"name": "r²SCAN, by Fröhlich's model and Feynman's solution of it, from the band masses, the Born charges and the vibrations at Γ", "program": "dft", "known_error": "In our tests on six simple semiconductors and halides, the electrons' coupling lay within 20% of the value that follows from measurements in five (listed by Devreese, arXiv:cond-mat/0004497) and was half of it in CuCl (whose measured phonon we took from memory), and holes, edges of d or f bands and compounds of Pb, Bi or Po weren't tested."}, "notes": ["Masses are in electron masses, at the polar phonons' energy from each band edge, and α is the Fröhlich coupling. The model leaves out short-range forces, which can trap a carrier whatever its α.", "Here k is in the reciprocal vectors of the cell that is given.", "The remaining notes are on the crystal's structure and ground state.", "In a wide-gap oxide of Ti, V, Nb, Ta, Mo or W, the gap in r²SCAN is typically 0 to 15% below the measured edge of absorption, by our tests."], "structure": {"cell": {"a": 4.018, "b": 27.274, "c": 6.018}, "sites": [["Ba", "4a", 0, 0.0514, 0], ["Ba", "4a", 0, 0.2008, 0.4281], ["Nb", "4a", 0, 0.3364, 0.4514], ["Nb", "4a", 0, 0.4389, 0.9934], ["O", "4a", 0, 0.0531, 0.5241], ["O", "4a", 0, 0.1528, 0.9835], ["O", "4a", 0, 0.2873, 0.6638], ["O", "4a", 0, 0.2968, 0.2121], ["O", "4a", 0, 0.3906, 0.7827], ["O", "4a", 0, 0.403, 0.2787], ["O", "4a", 0, 0.4942, 0.7898]], "relaxed_in": "r²SCAN", "starting_structure": "a guess, made by putting other elements into another crystal's structure, and relaxing or resizing it with learned potentials"}, "values": {"electron_frohlich_coupling": 4.42, "electron_polaron_binding_meV": 267, "electron_polaron_mass_m_e": null, "hole_frohlich_coupling": null, "hole_polaron_binding_meV": null, "hole_polaron_mass_m_e": null, "mean_longitudinal_polar_phonon_meV": 59}, "ground_state": {"method": "r²SCAN", "program": "dft", "energy_above_hull_meV_per_atom": 10, "magnetic_order": "none"}, "notes_on_the_results": {"notes": ["ε∞ is 4.42 and ε₀ is 82.4, and 1/ε∞ − 1/ε₀, as a mean over directions, is 0.209. The longitudinal polar modes that screen most lie between 24 and 101 meV. One mean stands for them only roughly.", "Electrons, at Γ: the conductivity mass is 1.6, and α uses ⟨√m⟩² = 1.7. Summed over the polar modes, α is 4.42, and with a mean phonon of 57 meV the length √(ħ/2mω) is 6.3 Å. The polaron is bound by 267 meV, and its mass is 6.1. With the band's anisotropy, the coupling adds to the polaron's mass, to first order, as α = 5.35 would in a round band. By direction and band, the masses run from about 0.69 to 4.6 or more, so one mass stands for them only roughly. The band is no ellipsoid, and by a rough estimate its warping could change the polaron's mass by over a fifth. So the polaron's mass counts as no value.", "Holes, at the zone-boundary point k = (0.5, 0.5, 0): by our interpolation, one of their bands is flat, or curves the other way, in some direction, so no mass is given, and the model isn't applied.", "Each band within 0.12 eV of an edge is calculated out to 0.4 Å⁻¹ from it, and interpolated smoothly between the calculated directions. The conductivity mass is from the carriers' mean squared speed in those bands, by Boltzmann's weights. Their kT is set to two fifths of the phonons' energy, so that a parabolic band's current would be carried at that energy.", "For the coupling and the range of masses, a band is taken as a parabola in each direction, which understates α and the polaron's mass where it flattens further out. Where it doesn't reach the phonons' energy, the parabola is fitted where it comes nearest to that, and is rough. In the coupling, a split-off band counts by its Boltzmann factor at 300 K, or is left out if it's over 0.04 eV away and flat in some direction. A polaron's mass is the conductivity mass times the factor that Feynman's whole solution gives for the ellipsoid that best fits its band."]}, "run_times": {"this_property": ["r²SCAN DFPT Γ-point phonons, permittivity and Born charges with their ground state (22 atoms, 40 k-points, 80-point k-mesh for the field's response in a reduced basis): 18 min on 16 vCPUs (AMD EPYC).", "r²SCAN single point with band energies, 2 runs (22 atoms, 40 k-points): 20 s (bands at 56 k-points) and 29 s (bands at 91 k-points) on 16 vCPUs (AMD EPYC).", "r²SCAN single point with band energies (22 atoms, 40 k-points, bands at 169 k-points): 4.6 min on 4 vCPUs (Intel Xeon).", "Together these used 5.4 vCPU-hours."]}}